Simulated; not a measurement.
{"material": "A free film of hexagonal (P-3m1) La2O3 with (11-20) faces, 4 layers of cations thick, at its crystal's own lattice, bare", "series": ["A free film of hexagonal (P-3m1) La2O3 with (11-20) faces, at its crystal's own lattice, bare. What changes is the thickness."], "method": "Plane-wave PAW DFT in VASP 6.6.1, with static nuclei and a 600 eV cutoff, on a neutral periodic film of La8O12 with 14 Å of vacuum and a dipole correction. It was cut from the crystal's r²SCAN+rVV10 structure (indexed on a cell of 3.927, 3.927 and 6.079 Å at 90.0°, 90.0° and 120.0°), with a face of 6.079 × 6.803 Å at 90.0°. Energies are on a 2×1 k-mesh that is shifted off Γ. Levels are on a 2×2 one with Γ, which can miss a band's edge, and so are HSE06's energies, as differences from r²SCAN+rVV10's. One-shot HSE06 is HSE06's energy and levels on r²SCAN+rVV10's orbitals, without self-consistency. There is no vibrational energy, substrate or electrode. The learned potential PET-MAD, with an electrostatic term of ours, relaxed 245 arrangements of a face on 1 cut between the layers of cations, with the inside held, and then 31 whole films. With its steps, r²SCAN+rVV10 relaxed 3 structures, and this is the lowest that keeps the phase. The others ended +0.04 and +0.07 eV from it. No larger cell was searched, and no other phase unless the film fell into it. Every atom was free, with no symmetry. The other functionals' values are single points on that structure and on its crystal's. By our own marks, a film keeps its phase if at most a twentieth of its middle layers' bonds break, as few are new, and as vectors they lie within 0.35 Å of the crystal's on average. A bond that moves by over 1.2 Å counts as broken.", "known_errors": ["r²SCAN+rVV10's bare surface energies, as means over Wulff shapes, against 17 measured on oxides, nearly all by calorimetry on powders: 28% off on average (our mark is 25%), and 7 are too large in size; the changes between them are 79% off (mark 50%), and 37 of 49 go the right way. This missed our marks. The measurements disagree too: monoclinic ZrO2 has 3.45 J/m² by its heat of solution (Radha et al., 2009), and 1.93 by that of adsorbing water (Drazin and Castro, 2015).", "r²SCAN+rVV10's shifts of the outer atoms, against 18 from diffraction on TiO2, Al2O3, MgO and ZnO: 64% off on average (our mark is 40%), and 12 are too large in size; 16 of 18 have the right sign. This missed our marks.", "The crystals' ionisation energies in HSE06, one-shot or self-consistent, against 9 from photoemission on oxides and GaN: 7% off on average (our mark is 10%), and 3 are too large in size; the changes between them are 71% off (mark 50%), and 24 of 27 go the right way. This missed our marks.", "A search with twice the effort, from another seed, found a lower form, by over 0.02 J/m², in 0 of 40 bare films that keep their phase. The largest gain was 0.00 J/m², or 0% of their mean surface energy.", "The records give the forms so found, but a film with no such start may have missed as much.", "In PBEsol, Quantum ESPRESSO's energies for each area differ from VASP's by 1.1% on average, in 82 of our bare films.", "On average over the 28 of our bare La2O3 films that had both, one-shot HSE06 differs from self-consistent HSE06 by 0.1% in the energy for each area, +0.13 eV (+2.4%) in the ionisation energy and +0.15 eV (+3.5%) in the gap."], "thickness_at_the_crystal's_density_nm": 0.79, "r²SCAN+rVV10_phase": "Of the 28 bonds that its middle has as cut, it has broken 0, and it has made 0 new. As vectors they lie 0.24 Å from the crystal's. The coordination there is 6.4. So it keeps its phase.", "energies": {"about": "The film's energy over that of its crystal, for the area of its two faces, so it's their mean.", "surface_energy_J_per_m2": {"r²SCAN+rVV10": 1.289, "r²SCAN": 1.107, "PBEsol": 1.052, "LDA": 1.197, "one-shot HSE06": 1.021, "HSE06": 1.021, "spread_as_percent_of_the_main_value": 21}, "the_compound's_usual_phase": "hexagonal (P-3m1)", "the_film's_energy_over_that_phase's_crystal_meV_per_cation": {"r²SCAN+rVV10": 831.6, "r²SCAN": 714.0, "PBEsol": 678.7, "LDA": 772.5, "one-shot HSE06": 658.6, "HSE06": 658.8}}, "r²SCAN+rVV10_stress": {"about": "The film's stress beyond its crystal's, as the mean of its two faces. It's positive where a face would shrink, and x is along the cell's first axis.", "surface_stress_N_per_m": {"xx": -0.39, "yy": 1.33, "xy": 0.98}}, "levels_eV": {"the_top's_vacuum_over_the_bottom's": {"r²SCAN+rVV10": 0.0, "r²SCAN": 0.0, "PBEsol": 0.0, "LDA": 0.0, "HSE06": 0.0}, "about_the_edges": "Against the vacuum beside each face. The film's own edges are its last filled and first empty levels, wherever in the film they lie. The crystal's edges are those of the bulk, placed by the mean potential at the middle layers' cations, so they leave out surface states and confinement.", "the_film's_own_edges": {"r²SCAN+rVV10": {"top": {"ionisation_energy": 4.14, "electron_affinity": 0.96}, "bottom": {"ionisation_energy": 4.14, "electron_affinity": 0.97}, "gap": 3.17}, "one-shot HSE06": {"top": {"ionisation_energy": 4.86, "electron_affinity": 0.9}, "bottom": {"ionisation_energy": 4.86, "electron_affinity": 0.9}, "gap": 3.96}, "HSE06": {"top": {"ionisation_energy": 4.71, "electron_affinity": 0.9}, "bottom": {"ionisation_energy": 4.71, "electron_affinity": 0.91}, "gap": 3.81}}, "the_crystal's_edges": {"r²SCAN+rVV10": {"top": {"ionisation_energy": 4.3, "electron_affinity": 0.09}, "bottom": {"ionisation_energy": 4.31, "electron_affinity": 0.09}, "gap": 4.22}, "one-shot HSE06": {"top": {"ionisation_energy": 5.01, "electron_affinity": -0.4}, "bottom": {"ionisation_energy": 5.01, "electron_affinity": -0.4}, "gap": 5.41}, "HSE06": {"top": {"ionisation_energy": 4.87, "electron_affinity": -0.48}, "bottom": {"ionisation_energy": 4.87, "electron_affinity": -0.47}, "gap": 5.35}}}, "r²SCAN+rVV10_structure": {"about": "Coordinations are Hoppe's effective ones, with their weighted bond lengths. An anion's charge is Bader's, with its hydrogens'. A face's anions are those down to 1.2 Å under its outer layer of cations.", "space_group_within_0.05_A": "Pc", "its_cut_leaves_two_like_faces": true, "the_crystal": {"coordination": 6.0, "bond_A": 2.45, "bader_charge_e": 2.08, "anions": ["2 O on 4 cations at 2.38 Å, -1.36 e", "1 O on 6 cations at 2.71 Å, -1.43 e"]}, "layers_of_cations_from_the_top": {"coordination": [4.0, 6.4, 6.4, 4.0], "bond_A": [2.322, 2.465, 2.465, 2.323], "bader_charge_e": [2.03, 2.09, 2.09, 2.03]}, "spacings_between_them_A": [1.832, 2.077, 1.831], "their_changes_from_the_crystal's_percent": [-6.7, 5.8, -6.8], "each_face's_anions_and_any_foreign_ones_inside": {"top": ["2 O on 3 cations at 2.36 Å, -1.37 e", "1 O on 4 cations at 2.50 Å, -1.39 e"], "bottom": ["2 O on 3 cations at 2.36 Å, -1.37 e", "1 O on 4 cations at 2.50 Å, -1.39 e"]}, "cell_A": [[6.079, 0.0, 0.0], [0.0, 6.803, 0.0], [0.0, 0.0, 20.3]], "fractional_positions": {"O": "0.8058 0.8710 0.6548; 0.3599 0.1318 0.6449; 0.9810 0.4745 0.6236; 0.3588 0.6777 0.5600; 0.6285 0.3293 0.5454; 0.0133 0.0096 0.5419; 0.0112 0.5102 0.4583; 0.6286 0.8301 0.4550; 0.3589 0.1783 0.4401; 0.9814 0.9744 0.3767; 0.3606 0.6309 0.3556; 0.8067 0.3704 0.3452", "La": "0.7362 0.1918 0.6420; 0.1817 0.8353 0.6410; 0.7463 0.6687 0.5533; 0.2363 0.3280 0.5493; 0.2366 0.8281 0.4510; 0.7465 0.1690 0.4469; 0.1823 0.3345 0.3589; 0.7371 0.6911 0.3587"}}, "run_times": ["a crystal's r²SCAN+rVV10 relaxation in VASP, with steps from PET-MAD (5 atoms): 461 s on 8 vCPUs (AMD EPYC).", "a search of the faces with the learned potential PET-MAD, 2 runs (20 atoms): 82 to 140 s each on 16 vCPUs (AMD EPYC, Intel Xeon).", "a film's r²SCAN+rVV10 relaxation in VASP, with steps from PET-MAD, 3 runs (20 atoms): 382 to 685 s each on 8 vCPUs (AMD EPYC).", "a film's single points in VASP, in r²SCAN+rVV10, r²SCAN, PBEsol and the LDA, with Bader's charges by critic2 (20 atoms): 650 s on 8 vCPUs (AMD EPYC).", "a film's one-shot HSE06 single point in VASP, after one in r²SCAN+rVV10 (20 atoms): 394 s on 16 vCPUs (AMD EPYC).", "a film's HSE06 single point in VASP, after one in r²SCAN+rVV10 (20 atoms): 2,119 s on 16 vCPUs (AMD EPYC).", "a crystal's single points in VASP, in r²SCAN+rVV10, r²SCAN, PBEsol and the LDA, with Bader's charges by critic2, 2 runs (5 atoms): 175 to 186 s each on 8 vCPUs (AMD EPYC).", "a crystal's one-shot HSE06 single point in VASP, after one in r²SCAN+rVV10, 2 runs (5 atoms): 112 to 155 s each on 8 vCPUs (AMD EPYC, Intel Xeon).", "a crystal's HSE06 single point in VASP, after one in r²SCAN+rVV10, 2 runs (5 atoms): 848 to 1,448 s each on 16 vCPUs (AMD EPYC)."]}